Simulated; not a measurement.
{"film": "Ru", "face": "Ru(0001)", "precursor": "Ru(Me-amd)2(CO)2", "co_reactants": ["H2"], "abbreviations": {"HMe-amd": "N,N'-dimethylacetamidine, C4H10N2", "Me-amd": "N,N'-dimethylacetamidinate, C4H9N2"}, "about": "A calculated cycle of thermal atomic layer deposition (ALD), in growth on one face of the film itself, so it says nothing of nucleation on another material. Its values are calculated, and use a measurement only where they say so. The precursor and the process may never have been tried, and volatility wasn't calculated. * marks an adsorbed species, (g) a gas and (s) a solid. Formulas show which atoms are joined, and no multiple bonds.", "caveat": "In rev-vdW-DF2's tests of this slab with Cl, CO and an adatom, a finer k-mesh than the energies' moved an energy of adsorption by up to 0.01 eV (0.5%), a wider cell (where the site was the same) by 0.01 eV (0.6%), and more held layers by 0.07 eV (3.3%), where the percentages are of those energies' mean size.", "series": ["Thermal ALD on Ru(0001) with H2, in which the metal's precursor changes", "Thermal ALD on Ru(0001) from Ru(Me-amd)2(CO)2, in which the co-reactant changes", "Thermal ALD from Ru(Me-amd)2(CO)2 and H2, in which the film or its face changes"], "conditions": "Ru(Me-amd)2(CO)2 at 10 Pa for 2 s, then H2 at 100 Pa for 10 s, each followed by 5 s in vacuum.", "method": {"slab": "The slab was cut from the crystal at rev-vdW-DF2's lattice (a = 2.711, c = 4.276 Å), and is 6.4 Å thick, with its lowest 50% of atoms held.", "dft": "Plane-wave PAW DFT in our DFT code. Each adsorbed fragment and each step was calculated alone on a slab about 11 to 14 Å wide. Learned potentials proposed poses and paths, and rev-vdW-DF2 gave the structures and the adsorbates' harmonic vibrations. r²SCAN+rVV10, optB88-vdW and RPBE are single points on those. optB88-vdW is close kin to rev-vdW-DF2, so their agreement shows little. RPBE has no dispersion, and can leave a molecule unbound on those structures, which acts as a false barrier to its landing, so its kinetics means little for bulky precursors.", "network": "The steps were listed by rule: the loss of each ligand, the scissions of small fragments, chosen transfers of H and of ligands, and the ways to volatile products. A step outside that list may be faster. A metal complex or silane that any of our cycles doses is taken only in the pose in which it lands, even where a step makes it on the face. Some have a form that is lower by 0.2 to about 2 eV, so such a step can be far too slow. A larger ligand breaks down only by the one or two routes that a rough search with the learned potential PET-MAD found easiest, and takes H in one order. That choice matters: for one Ru precursor, adding other cycles' carbon fragments cut the growth 7 to 600 times, and the precursor's own deposition thousands of times.", "rates": "Harmonic transition-state theory, on the adsorbates' own modes less a saddle's lowest, with those under 50 cm⁻¹ raised to that, and ideal gases with their full entropy. There's no tunnelling, and equivalent paths count once. Diffusion and a molecule's landing in its adsorbed state are assumed to have no barrier. An atom joins or leaves a solid, with no barrier, as a bare adatom. On a flat face a lone one usually lies well above the solid, so the last ligand may leave more easily at a real step or island. A metal atom can also do so with one of the face's O, as at a kink, and in a further run with one halogen. Either can give etching, which may or may not be real. Where DFT's layers of a compound film's own elements, or of Al or Zn, gather into islands, atoms also pass straight between those and the solids, which can speed etching as well as growth, though a step's values are a lone adatom's. Other atoms first have to leave theirs.", "simulation": "Our own mean-field rate equations, with 15 sites a nm² and nothing fitted to measurements, ran from the clean face for up to 100 cycles. Residues can go on building up for thousands, so even a growth that isn't marked as still changing may later fall, or stop. By-products never return, one with a metal, Si or B but no C or H leaves no faster than its vapour pressure in that functional allows (where it isn't also a reactant, and the calculated solids and 100 Pa of O2 can make it up; RPBE's is often many powers of ten above the others', and can give false etching), and the face keeps its structure. In a cycle, residues stay on top and block the face, and a solid that their chemical potentials favour is only noted. The precursor was also run by itself, on the steps that all its cycles on this face share, and once more with its metal's carbides, nitrides, oxides and phosphides free to grow and one atomic layer of the film within reach. Any carbon of its own can also become graphite, with no barrier, in a third such run, and in no other. In those three its own O, and its N except on a nitride, are crowded as its other fragments are. No other solid has a surface of its own, so the model can miss the growth of an oxide that ends a real window. The cycles ended sooner only where they repeated exactly, or were very slow to integrate. Any others are marked as still changing if their deposit varied by over 5% plus 0.005 atoms a nm² in the last 30, unless they swing. A swing's mean can depend on the time steps. Bare foreign adatoms that are under 1e-20 a site name no solid, unless the face also holds islands of them, or bare carbon chains.", "crowding": "A fragment's binding weakens as in DFT's layers of it, or of one with the same two or more atoms other than H, and steeply beyond the densest, which a small cell can make too sharp for a large ligand. Any other, and NH3, is raised by the layer's spreading pressure times its van der Waals footprint, and if it's volatile by at most its binding. Any attraction in DFT's layers is left out, unless single atoms gather into islands. A gas with a calculated vapour pressure counts as volatile above 1e-4 Pa, a sharp switch that can itself start or stop the growth. Only this cycle's own layers lend their curves, so another cycle on this face may crowd the same fragment differently. A molecule that may lie on top of the layer takes almost no room, so one that evaporates slowly can pile up past a layer. A metal complex's saddle is raised as its reactants are, and any other by the mean of its two sides. There are no hydrogen bonds between unlike species, so NH3 and H2O are hindered too much. In 5678 of our rev-vdW-DF2 calculations of a fragment or a saddle in a layer of another, made after this rule was chosen, the mean rise was 0.52 eV, and 0.80 eV by this rule, whose mean error was 0.50 eV (77% of the rises' mean size). 40% of those layers were of O, CO, Cl or F, and 75% on pure metals. A full layer can jam, since a step's products need their whole size in it, which can give a false lack of growth. Growth can be very sensitive to those sizes: making one residue 7% smaller cut one cycle's a hundredfold, and giving fragments that differ only in H their own sizes, in place of one, moved some onsets by over 200 K, in several functionals alike. The model also assumes that H crowds only H, that bare metal atoms crowd only each other, that a co-reactant's own O, N, halogen, Si, B, Al or Zn species crowd only each other (but for O beside a halide or oxide precursor), and that all the rest crowd each other. In DFT's layers those groups do crowd each other. The assumption stands in for a real layer's defects and for reactions on top of it, so the groups' amounts can add up to more than a real face holds. One further run has a single group. Where a layer was calculated in two cells, and its lone fragment binds more strongly in the wider one than in the narrower, that gain counts as part of the crowding here, also for the fragments that take its curve, and so isn't in the printed steps."}, "checks_against_measurements": ["This model missed our pass mark against published processes (70% of each outcome right, and temperatures within 50 K, better than guessing their median and 75% in order). So did an earlier version, whose cases guided its changes. It ran at its own doses, on flat faces, and is fitted to no case, but wasn't built blind to any. Growth counted, self-limited or not, at any temperature that the paper tried, unless one foreign solid stayed favoured. The figures are rev-vdW-DF2's. Its new cases are too few for a pass. Of 6 processes that grew the metal, it grew it in 3, but all of those are just old cases with one more dose. In 6 that grew an oxide or a nitride, it grew no metal, but nothing else either. For 7 precursors, its temperatures of decomposition were a mean 219 K from the published ones (42% of the absolute temperature; +162 K with its sign), or 120 K (23%; +40 K) if their carbon can become graphite, against 85 K for guessing their median. Many of the published ones are only upper bounds, and one is disputed. On the old cases, which are no test of the changes, it grew the metal in 19 of the 24 that did (RPBE in 4, and rev-vdW-DF2 in 2 if every adsorbate crowds every other), and wrongly in 3 of the 11 that didn't. It was off by 78 K (16%; +58 K) in 18 lowest reported temperatures of growth, against 47 K for guessing, and by 267 K (50%; +255 K) in 8 of decomposition, or 126 K (24%; +37 K) with graphite, against 86 K. Temperatures outside 50 to 650 °C count as those ends, and without graphite 9 of the 15 precursors didn't decompose below 650 °C. Most of the processes that grew the metal burn the ligands of Ru, Rh or Ir, and none confirms the model's growth from a chloride, or of a silicide or an aluminide.", "Against the tabulated enthalpies of 26 whole reactions of 12 precursors (halides, carbonyls and RuO₄), for each molecule of precursor, the mean absolute error was 1.57 eV (47% of the mean size) in rev-vdW-DF2, 1.59 (47%) in r²SCAN+rVV10, 1.94 (57%) in optB88-vdW and 1.76 (52%) in RPBE. Every one was too far uphill in every method, so the methods' spread doesn't show this error. VASP repeated three of them in all but RPBE, and was a further 0.05 to 0.36 eV uphill (2% to 13% of the error). In rev-vdW-DF2, 93 differences between them of over 0.3 eV (5.1 on average) were 15% off, and 95% had the right sign. So rev-vdW-DF2 missed our pass mark (0.5 eV and 15%). For 3 that burn two precursors' ligands, the mean absolute error was 5.53 eV (8.9% of the mean size) in rev-vdW-DF2, 4.46 (7.1%) in r²SCAN+rVV10, 5.67 (9.1%) in optB88-vdW and 4.88 (7.8%) in RPBE. So rev-vdW-DF2 missed our pass mark (the same).", "Against 15 barriers of small molecules on Ru, Rh, Ir and NiAl, derived from measurements (three are those of functionals that match molecular beams, one of them RPBE), the mean absolute error was 0.41 eV (46% of the mean size) in rev-vdW-DF2, 0.50 (55%) in r²SCAN+rVV10, 0.35 (39%) in optB88-vdW and 0.16 (18%) in RPBE. On average rev-vdW-DF2 put the 7 from the gas 0.56 eV (77%) too low, the 5 splittings on the surface 0.29 eV (31%) too low and the 3 recombinations 0.28 eV (22%) too high. In rev-vdW-DF2, 29 differences between them of over 0.2 eV (0.87 on average) were 58% off, and 86% had the right sign. So rev-vdW-DF2 missed our pass mark (0.2 eV and 25%, with differences under 50% off and 85% right in sign). RPBE met it. Trends between faces are barely tested. No measured case had a halogen, a precursor or a large ligand, or was on Mo or a silicide.", "Against 9 binding energies of H, O and small molecules on Ru, Rh and Ir, derived from measurements, the mean absolute error was 0.33 eV (29% of the mean size) in rev-vdW-DF2, 0.49 (43%) in r²SCAN+rVV10, 0.33 (29%) in optB88-vdW and 0.29 (25%) in RPBE. In rev-vdW-DF2, all of them were too strong. RPBE's error is mostly that of NH₃ and two alkanes, which it binds too weakly or not at all. In rev-vdW-DF2, 7 differences between them of over 0.2 eV (0.61 on average) were 25% off, and 100% had the right sign. So rev-vdW-DF2 missed our pass mark (0.2 eV and 25%, with differences under 50% off and 85% right in sign). Trends between faces are barely tested. No measured case had a halogen, a precursor or a large ligand, or was on Mo or a compound."], "this_network": {"fragments": 83, "steps": {"with a saddle": 129, "with no saddle on their lowest proposed path": 3, "with an estimated top": 1}, "layers": 17}, "how_steps_are_given": "Each functional's list is the reaction energy and the barrier (electronic, in eV), and log10 of the rate constant per second at 200, 300 and 400 °C. All are for the bare face, and count from reactants that lie apart, so crowding changes them. A rate is the constant times each reactant's coverage, and a landing's is for one site at its dose's pressure. The bonds and the prefactor are rev-vdW-DF2's, and the prefactor goes with the electronic barrier at 300 °C. The lists of fastest steps rank only scissions, chosen transfers and desorption, and not additions or most other reverse steps, which may be faster.", "cycle": {"simulation": "rev-vdW-DF2's at 300 °C", "outcome": "self-limited growth, with solid C favoured", "its last cycle's balance for each Ru atom, to two figures, without traces but with side reactions, which an endless supply of gas can make huge": "Ru(Me-amd)2(CO)2(g) → Ru(s) + 1.2 C2H4(g) + 4 HCN(g) + 2 CO(g) + 1.4 H2(g) + 1.6 CH4(g)", "route": "One closed route along that cycle's net flows, for one unit of Ru. Others run beside it, so its net reaction needn't be the balance. On balance this route takes up no H2.", "net": {"reaction": "Ru(Me-amd)2(CO)2(g) → Ru(s) + 1/2 C2H4(g) + 4 HCN(g) + 2 CO(g) + 3 CH4(g)", "electronic energy, and free energy at 200, 300 and 400 °C with each gas at 1 bar, in eV": {"rev-vdW-DF2": [6.38, -0.34, -1.58, -2.81], "r²SCAN+rVV10": [6.87, 0.15, -1.08, -2.31], "optB88-vdW": [6.13, -0.58, -1.82, -3.05], "RPBE": [4.21, -2.51, -3.75, -4.98]}, "agreement": "The functionals agree on the sign at 300 °C, where they differ by up to 2.67 eV, or 130% of its mean size.", "by_other_methods": {"about": "Enthalpy at 298 K, partly from measurement. The gases and the solid's free atoms are in each method, in Gaussians, with rev-vdW-DF2's vibrations. The atoms condense by their elements' measured enthalpies of sublimation (CRC Handbook, 2000), and a compound forms from its elements in rev-vdW-DF2. It has no spin–orbit coupling, whose lowering of a heavy atom would put deposition further downhill. No rate or simulation uses it. Against the tabulated enthalpies of 12 reductions of gaseous halides and oxides by H₂, the mean absolute error was 0.46 eV (20% of the mean size) in ωB97M-V, 0.55 (23%) in ωB97M(2) and 0.35 (15%) in CCSD(T). So ωB97M-V missed our pass mark (0.5 eV and 15%). On the 26 reactions by which the slabs' methods were checked, the mean absolute error was 0.72 eV (21% of the mean size) in ωB97M-V, 0.85 (25%) in ωB97M(2) and 0.32 (9.4%) in CCSD(T). On the 3 that burn ligands, the mean absolute error was 1.68 eV (2.7% of the mean size) in ωB97M-V, 1.68 (2.7%) in ωB97M(2) and 0.32 (2.1%) in CCSD(T) (on the 1 that gave a value). No scored case had Rh or Ir.", "enthalpy_at_25_°C_eV": {"CCSD(T)": 3.77, "ωB97M-V": 3.79, "ωB97M(2)": 4.26}}}, "doses": [{"dose": "Ru(Me-amd)2(CO)2", "sum": "Ru(Me-amd)2(CO)2(g) → Ru(s) + 4 HCN(g) + 2 CO(g) + 6 H2(g) + 2 CHC*", "steps": [{"step": "Ru(Me-amd)2(CO)2(g) → Ru(Me-amd)2(CO)2*", "rev-vdW-DF2": [-4.72, 0.0, 3.6, 3.6, 3.6], "r²SCAN+rVV10": [-5.53, 0.0, 3.6, 3.6, 3.6], "optB88-vdW": [-4.61, 0.0, 3.6, 3.6, 3.6], "RPBE": [-0.78, 0.0, 0.0, -1.4, -2.3]}, {"step": "Ru(Me-amd)2(CO)2* → Ru(Me-amd)(CO)2* + Me-amd*", "note": "Its top is the highest of several saddles.", "rev-vdW-DF2": [-0.67, 0.33, 10.3, 10.9, 11.4], "r²SCAN+rVV10": [-0.61, 0.4, 9.6, 10.3, 10.9], "optB88-vdW": [-0.58, 0.22, 11.4, 11.9, 12.2], "RPBE": [-0.78, 0.0, 13.0, 13.1, 13.1], "bonds_at_the_saddle": "Ru–N 2.71 Å", "log10_prefactor": 13.8}, {"step": "Ru(Me-amd)(CO)2* → Ru(Me-amd)(CO)* + CO*", "rev-vdW-DF2": [0.04, 0.51, 7.8, 8.8, 9.5], "r²SCAN+rVV10": [0.01, 0.49, 8.0, 9.0, 9.6], "optB88-vdW": [-0.08, 0.45, 8.4, 9.3, 9.9], "RPBE": [-0.53, 0.31, 9.9, 10.5, 10.9], "bonds_at_the_saddle": "Ru–O 2.88 Å", "log10_prefactor": 13.2}, {"step": "Ru(Me-amd)(CO)* → Ru(CO)* + Me-amd*", "rev-vdW-DF2": [0.25, 0.49, 8.0, 8.9, 9.6], "r²SCAN+rVV10": [0.22, 0.5, 7.9, 8.8, 9.4], "optB88-vdW": [0.31, 0.5, 8.0, 8.9, 9.5], "RPBE": [0.23, 0.44, 8.6, 9.4, 9.9], "bonds_at_the_saddle": "Ru–N 3.60 Å", "log10_prefactor": 13.2}, {"step": "Me-amd* → CH3NC(CH3)NCH2* + H*", "times": "2", "rev-vdW-DF2": [-0.42, 0.44, 10.0, 10.6, 11.1], "r²SCAN+rVV10": [-0.42, 0.48, 9.7, 10.3, 10.8], "optB88-vdW": [-0.33, 0.54, 9.0, 9.8, 10.4], "RPBE": [-0.32, 0.51, 9.3, 10.0, 10.5], "bonds_at_the_saddle": "C–H 1.50 Å", "log10_prefactor": 14.5}, {"step": "CH3NC(CH3)NCH2* → CH3NC(CH3)NCH* + H*", "times": "2", "rev-vdW-DF2": [-0.17, 0.47, 9.4, 10.0, 10.5], "r²SCAN+rVV10": [-0.23, 0.43, 9.7, 10.3, 10.8], "optB88-vdW": [-0.07, 0.56, 8.4, 9.2, 9.8], "RPBE": [-0.11, 0.51, 8.9, 9.7, 10.2], "bonds_at_the_saddle": "C–H 1.53 Å", "log10_prefactor": 14.1}, {"step": "CH3NC(CH3)NCH* → CH3NC(CH3)NC* + H*", "times": "2", "rev-vdW-DF2": [-0.12, 0.59, 8.0, 8.8, 9.5], "r²SCAN+rVV10": [-0.23, 0.51, 8.7, 9.5, 10.0], "optB88-vdW": [-0.08, 0.63, 7.4, 8.4, 9.1], "RPBE": [-0.24, 0.55, 8.4, 9.2, 9.7], "bonds_at_the_saddle": "C–H 1.45 Å", "log10_prefactor": 14.0}, {"step": "CH3NC(CH3)NC* → CH2NC(CH3)NC* + H*", "times": "2", "rev-vdW-DF2": [-0.36, 0.4, 10.1, 10.6, 10.9], "r²SCAN+rVV10": [-0.37, 0.43, 9.8, 10.3, 10.7], "optB88-vdW": [-0.26, 0.5, 9.0, 9.7, 10.2], "RPBE": [-0.19, 0.55, 8.5, 9.3, 9.8], "bonds_at_the_saddle": "C–H 1.55 Å", "log10_prefactor": 14.1}, {"step": "CH2NC(CH3)NC* → CHNC(CH3)NC* + H*", "times": "2", "rev-vdW-DF2": [-0.36, 0.27, 11.5, 11.8, 12.0], "r²SCAN+rVV10": [-0.37, 0.27, 11.5, 11.8, 12.0], "optB88-vdW": [-0.26, 0.36, 10.5, 10.9, 11.3], "RPBE": [-0.25, 0.36, 10.5, 11.0, 11.3], "bonds_at_the_saddle": "C–H 1.59 Å", "log10_prefactor": 14.1}, {"step": "CHNC(CH3)NC* → CNC(CH3)NC* + H*", "times": "2", "rev-vdW-DF2": [-0.25, 0.38, 10.2, 10.7, 11.0], "r²SCAN+rVV10": [-0.33, 0.17, 12.4, 12.5, 12.6], "optB88-vdW": [-0.22, 0.47, 9.2, 9.8, 10.3], "RPBE": [-0.37, 0.57, 8.1, 8.9, 9.6], "bonds_at_the_saddle": "C–H 1.50 Å", "log10_prefactor": 14.0}, {"step": "CNC(CH3)NC* → CNC(CH2)NC* + H*", "times": "2", "rev-vdW-DF2": [0.04, 0.83, 4.1, 5.4, 6.3], "r²SCAN+rVV10": [-0.16, 0.68, 5.8, 6.7, 7.5], "optB88-vdW": [0.24, 1.04, 2.0, 3.6, 4.8], "RPBE": [0.69, 1.44, -2.3, 0.1, 1.8], "bonds_at_the_saddle": "C–H 1.53 Å", "log10_prefactor": 12.7}, {"step": "CNC(CH2)NC* → CH2CNC* + CN*", "times": "2", "rev-vdW-DF2": [0.17, 1.08, 2.7, 4.6, 6.0], "r²SCAN+rVV10": [0.11, 1.14, 2.1, 4.1, 5.6], "optB88-vdW": [0.14, 1.07, 2.8, 4.7, 6.1], "RPBE": [0.07, 1.06, 2.9, 4.8, 6.2], "bonds_at_the_saddle": "N–C 2.01 Å", "log10_prefactor": 14.1}, {"step": "CH2CNC* → CH2C* + CN*", "times": "2", "rev-vdW-DF2": [-0.73, 0.45, 9.0, 9.8, 10.4], "r²SCAN+rVV10": [-0.88, 0.46, 8.9, 9.7, 10.3], "optB88-vdW": [-0.78, 0.44, 9.1, 9.9, 10.4], "RPBE": [-0.82, 0.43, 9.2, 10.0, 10.5], "bonds_at_the_saddle": "N–C 1.83 Å", "log10_prefactor": 13.8}, {"step": "Ru(CO)* → Ru* + CO*", "rev-vdW-DF2": [-0.19, 0.27, 10.0, 10.5, 10.9], "r²SCAN+rVV10": [-0.21, 0.27, 9.9, 10.5, 10.8], "optB88-vdW": [-0.22, 0.26, 10.1, 10.5, 10.9], "RPBE": [-0.22, 0.31, 9.6, 10.2, 10.6], "bonds_at_the_saddle": "Ru–C 2.84 Å", "log10_prefactor": 12.9}, {"step": "CH2C* → CHC* + H*", "times": "2", "rev-vdW-DF2": [-0.1, 0.81, 6.2, 7.5, 8.4], "r²SCAN+rVV10": [-0.18, 0.77, 6.6, 7.8, 8.7], "optB88-vdW": [0.03, 0.94, 4.8, 6.3, 7.4], "RPBE": [0.05, 0.93, 4.9, 6.4, 7.4], "bonds_at_the_saddle": "C–H 1.48 Å", "log10_prefactor": 14.6}, {"step": "CN* + H* → HCN*", "times": "4", "rev-vdW-DF2": [0.1, 0.85, 4.3, 5.9, 7.0], "r²SCAN+rVV10": [0.2, 0.9, 3.7, 5.4, 6.6], "optB88-vdW": [0.11, 0.86, 4.2, 5.8, 6.9], "RPBE": [0.16, 0.84, 4.4, 6.0, 7.1], "bonds_at_the_saddle": "C–H 1.47 Å", "log10_prefactor": 13.4}, {"step": "HCN* → HCN(g)", "times": "4", "rev-vdW-DF2": [2.05, 2.05, -4.6, -0.9, 1.7], "r²SCAN+rVV10": [2.3, 2.3, -7.3, -3.1, -0.2], "optB88-vdW": [1.86, 1.86, -2.7, 0.7, 3.1], "RPBE": [1.21, 1.21, 4.3, 6.4, 8.0], "log10_prefactor": 17.1}, {"step": "CO* → CO(g)", "times": "2", "rev-vdW-DF2": [2.03, 2.03, -5.3, -1.7, 0.8], "r²SCAN+rVV10": [2.22, 2.22, -7.3, -3.4, -0.6], "optB88-vdW": [1.99, 1.99, -4.8, -1.3, 1.1], "RPBE": [1.65, 1.65, -1.2, 1.7, 3.7], "log10_prefactor": 16.2}, {"step": "2 H* → H2*, with no saddle by assumption", "times": "6", "note": "Many starts of H2* fell apart as they relaxed on the learned potential PET-MAD, so the simulation lets it split and rejoin with no saddle, beside any path that has one. DFT didn't test that.", "reaction_energy_eV": {"rev-vdW-DF2": 0.71, "r²SCAN+rVV10": 0.77, "optB88-vdW": 0.67, "RPBE": 0.66}}, {"step": "H2* → H2(g)", "times": "6", "rev-vdW-DF2": [0.52, 0.52, 9.1, 9.9, 10.5], "r²SCAN+rVV10": [0.69, 0.69, 7.3, 8.5, 9.3], "optB88-vdW": [0.44, 0.44, 9.9, 10.6, 11.1], "RPBE": [0.28, 0.28, 11.6, 12.0, 12.3], "log10_prefactor": 14.5}, {"step": "Ru* → Ru(s)", "reaction_energy_eV": {"rev-vdW-DF2": -1.34, "r²SCAN+rVV10": -1.37, "optB88-vdW": -1.26, "RPBE": -1.24}}]}, {"dose": "H2", "sum": "6 H2(g) + 2 CHC* → 1/2 C2H4(g) + 3 CH4(g)", "steps": [{"step": "H2(g) → H2*", "times": "6", "rev-vdW-DF2": [-0.52, 0.0, 5.8, 5.7, 5.7], "r²SCAN+rVV10": [-0.69, 0.0, 5.8, 5.7, 5.7], "optB88-vdW": [-0.44, 0.0, 5.8, 5.7, 5.7], "RPBE": [-0.28, 0.0, 5.8, 5.7, 5.7]}, {"step": "H2* → 2 H*, with no saddle by assumption", "times": "6", "note": "Many starts of H2* fell apart as they relaxed on the learned potential PET-MAD, so the simulation lets it split and rejoin with no saddle, beside any path that has one. DFT didn't test that.", "reaction_energy_eV": {"rev-vdW-DF2": -0.71, "r²SCAN+rVV10": -0.77, "optB88-vdW": -0.67, "RPBE": -0.66}}, {"step": "CHC* + H* → C2H2*", "times": "3/2", "rev-vdW-DF2": [0.07, 0.75, 5.4, 6.8, 7.8], "r²SCAN+rVV10": [0.15, 0.8, 4.9, 6.4, 7.5], "optB88-vdW": [0.02, 0.75, 5.4, 6.9, 7.8], "RPBE": [0.01, 0.74, 5.5, 6.9, 7.9], "bonds_at_the_saddle": "C–H 1.59 Å", "log10_prefactor": 13.4}, {"step": "C2H2* → 2 CH*", "times": "3/2", "rev-vdW-DF2": [-0.42, 0.8, 4.8, 6.2, 7.2], "r²SCAN+rVV10": [-0.53, 0.82, 4.5, 6.0, 7.0], "optB88-vdW": [-0.45, 0.78, 5.0, 6.3, 7.3], "RPBE": [-0.38, 0.79, 4.9, 6.3, 7.3], "bonds_at_the_saddle": "C–C 2.09 Å", "log10_prefactor": 13.2}, {"step": "CHC* + H* → CH2C*", "times": "1/2", "rev-vdW-DF2": [0.1, 0.9, 3.8, 5.4, 6.6], "r²SCAN+rVV10": [0.18, 0.94, 3.3, 5.1, 6.3], "optB88-vdW": [-0.03, 0.91, 3.7, 5.4, 6.6], "RPBE": [-0.05, 0.89, 3.9, 5.6, 6.8], "bonds_at_the_saddle": "C–H 1.48 Å", "log10_prefactor": 13.4}, {"step": "CH2C* + H* → CH2CH*", "times": "1/2", "rev-vdW-DF2": [0.52, 0.62, 6.5, 7.7, 8.5], "r²SCAN+rVV10": [0.57, 0.66, 6.1, 7.3, 8.2], "optB88-vdW": [0.5, 0.62, 6.5, 7.7, 8.5], "RPBE": [0.49, 0.6, 6.7, 7.8, 8.6], "bonds_at_the_saddle": "C–H 1.52 Å", "log10_prefactor": 13.1}, {"step": "CH2CH* + H* → C2H4*", "times": "1/2", "rev-vdW-DF2": [0.31, 0.59, 6.7, 7.9, 8.7], "r²SCAN+rVV10": [0.35, 0.62, 6.4, 7.6, 8.4], "optB88-vdW": [0.27, 0.59, 6.7, 7.9, 8.7], "RPBE": [0.28, 0.58, 6.8, 8.0, 8.7], "bonds_at_the_saddle": "C–H 1.57 Å", "log10_prefactor": 13.1}, {"step": "C2H4* → C2H4(g)", "times": "1/2", "rev-vdW-DF2": [1.45, 1.45, 1.4, 4.1, 6.0], "r²SCAN+rVV10": [1.72, 1.72, -1.5, 1.7, 3.9], "optB88-vdW": [1.28, 1.28, 3.3, 5.6, 7.3], "RPBE": [0.53, 0.53, 11.2, 12.2, 12.9], "log10_prefactor": 16.9}, {"step": "CH* + H* → CH2*", "times": "3", "rev-vdW-DF2": [0.59, 0.66, 6.1, 7.4, 8.2], "r²SCAN+rVV10": [0.65, 0.71, 5.5, 6.9, 7.8], "optB88-vdW": [0.57, 0.66, 6.1, 7.4, 8.2], "RPBE": [0.55, 0.62, 6.5, 7.7, 8.5], "bonds_at_the_saddle": "C–H 1.50 Å", "log10_prefactor": 13.1}, {"step": "CH2* + H* → CH3*", "times": "3", "rev-vdW-DF2": [0.19, 0.63, 6.2, 7.4, 8.3], "r²SCAN+rVV10": [0.24, 0.67, 5.7, 7.0, 7.9], "optB88-vdW": [0.13, 0.62, 6.3, 7.5, 8.4], "RPBE": [0.12, 0.6, 6.5, 7.7, 8.5], "bonds_at_the_saddle": "C–H 1.59 Å", "log10_prefactor": 12.9}, {"step": "CH3* + H* → CH4*", "times": "3", "rev-vdW-DF2": [0.52, 1.16, 1.8, 4.1, 5.7], "r²SCAN+rVV10": [0.67, 1.28, 0.6, 3.1, 4.8], "optB88-vdW": [0.31, 1.06, 2.9, 5.0, 6.5], "RPBE": [-0.01, 0.96, 4.0, 5.9, 7.2], "bonds_at_the_saddle": "C–H 1.56 Å", "log10_prefactor": 14.3}, {"step": "CH4* → CH4(g)", "times": "3", "rev-vdW-DF2": [0.13, 0.13, 11.4, 11.4, 11.4], "r²SCAN+rVV10": [0.18, 0.18, 10.8, 10.9, 11.0], "optB88-vdW": [0.16, 0.16, 10.9, 11.1, 11.1], "RPBE": [-0.11, 0.0, 13.0, 13.1, 13.1], "log10_prefactor": 12.5}]}]}, "competing_reactions": {"fastest_steps_of_each_reactant_and_ligand": {"Ru(Me-amd)2(CO)2*": [{"step": "Ru(Me-amd)2(CO)2* → Ru(Me-amd)(CO)2* + Me-amd*", "values": "as above"}, {"step": "Ru(Me-amd)2(CO)2* → Ru(Me-amd)2(CO)* + CO*", "rev-vdW-DF2": [-0.34, 0.25, 10.2, 10.6, 10.9], "r²SCAN+rVV10": [-0.25, 0.33, 9.3, 9.9, 10.3], "optB88-vdW": [-0.28, 0.25, 10.2, 10.6, 10.9], "RPBE": [-0.29, 0.36, 9.1, 9.7, 10.1], "bonds_at_the_saddle": "Ru–C 2.19 Å", "log10_prefactor": 12.8}, {"step": "Ru(Me-amd)2(CO)2* → Ru(CH3NC(CH3)NCH2)(Me-amd)(CO)2* + H*", "rev-vdW-DF2": [-0.48, 0.41, 9.9, 10.5, 10.9], "r²SCAN+rVV10": [-0.49, 0.45, 9.4, 10.1, 10.6], "optB88-vdW": [-0.4, 0.49, 9.0, 9.7, 10.3], "RPBE": [-0.42, 0.46, 9.3, 10.0, 10.5], "bonds_at_the_saddle": "C–H 1.45 Å", "log10_prefactor": 14.1}, {"step": "Ru(Me-amd)2(CO)2* → Ru(Me-amd)2(CO)2(g)", "rev-vdW-DF2": [4.72, 4.72, -25.3, -16.6, -10.4], "r²SCAN+rVV10": [5.53, 5.53, -33.9, -23.7, -16.5], "optB88-vdW": [4.61, 4.61, -24.2, -15.6, -9.6], "RPBE": [0.78, 0.78, 13.0, 13.1, 13.1], "log10_prefactor": 24.9}], "H2*": [{"step": "H2* → 2 H*", "rev-vdW-DF2": [-0.71, 0.04, 13.0, 13.1, 13.1], "r²SCAN+rVV10": [-0.77, 0.02, 13.0, 13.1, 13.1], "optB88-vdW": [-0.67, 0.05, 13.0, 13.1, 13.1], "RPBE": [-0.66, 0.04, 13.0, 13.1, 13.1], "bonds_at_the_saddle": "H–H 1.18 Å", "log10_prefactor": 13.4}, {"step": "H2* → H2(g)", "values": "as above"}], "Me-amd*": [{"step": "Me-amd* → CH3NC(CH3)NCH2* + H*", "values": "as above"}], "CO*": [{"step": "CO* → CO(g)", "values": "as above"}, {"step": "CO* → C* + O*", "rev-vdW-DF2": [-0.25, 2.03, -8.7, -5.1, -2.5], "r²SCAN+rVV10": [-0.44, 2.07, -9.1, -5.4, -2.8], "optB88-vdW": [-0.18, 2.13, -9.8, -5.9, -3.2], "RPBE": [0.21, 2.42, -12.9, -8.5, -5.4], "bonds_at_the_saddle": "C–O 1.77 Å", "log10_prefactor": 12.8}]}, "the_precursor_alone": {"about": "One dose and purge of the precursor on the clean face at 400 °C, in rev-vdW-DF2's simulation.", "gases_given_off_less_taken_up_per_nm2": {"H2(g)": 21, "HCN(g)": 12, "CO(g)": 6.1, "Ru(Me-amd)2(CO)2(g)": -3.0, "C2H2(g)": 0.016}, "left_on_each_nm2": {"C2*": 5.8, "C*": 0.15, "CHC*": 0.15, "CH*": 0.098}, "one_of_its_routes": "Ru(Me-amd)2(CO)2(g) → Ru(s) + 4 HCN(g) + 2 CO(g) + 7 H2(g) + 2 C2*", "steps": [{"step": "Ru(Me-amd)2(CO)2(g) → Ru(Me-amd)2(CO)2*", "values": "as above"}, {"step": "Ru(Me-amd)2(CO)2* → Ru(Me-amd)(CO)2* + Me-amd*", "values": "as above"}, {"step": "Ru(Me-amd)(CO)2* → Ru(Me-amd)(CO)* + CO*", "values": "as above"}, {"step": "Ru(Me-amd)(CO)* → Ru(CO)* + Me-amd*", "values": "as above"}, {"step": "Me-amd* → CH3NC(CH3)NCH2* + H*", "times": "2", "values": "as above"}, {"step": "CH3NC(CH3)NCH2* → CH3NC(CH3)NCH* + H*", "times": "2", "values": "as above"}, {"step": "CH3NC(CH3)NCH* → CH3NC(CH3)NC* + H*", "times": "2", "values": "as above"}, {"step": "CH3NC(CH3)NC* → CH2NC(CH3)NC* + H*", "times": "2", "values": "as above"}, {"step": "CH2NC(CH3)NC* → CHNC(CH3)NC* + H*", "times": "2", "values": "as above"}, {"step": "CHNC(CH3)NC* → CNC(CH3)NC* + H*", "times": "2", "values": "as above"}, {"step": "CNC(CH3)NC* → CNC(CH2)NC* + H*", "times": "2", "values": "as above"}, {"step": "CNC(CH2)NC* → CH2CNC* + CN*", "times": "2", "values": "as above"}, {"step": "CH2CNC* → CH2C* + CN*", "times": "2", "values": "as above"}, {"step": "Ru(CO)* → Ru* + CO*", "values": "as above"}, {"step": "CH2C* → CHC* + H*", "times": "2", "values": "as above"}, {"step": "CHC* → C2* + H*", "times": "2", "rev-vdW-DF2": [0.48, 1.31, 0.7, 2.9, 4.5], "r²SCAN+rVV10": [0.42, 1.31, 0.7, 2.9, 4.5], "optB88-vdW": [0.52, 1.35, 0.3, 2.6, 4.2], "RPBE": [0.55, 1.37, 0.0, 2.4, 4.0], "bonds_at_the_saddle": "C–H 1.60 Å", "log10_prefactor": 14.4}, {"step": "CN* + H* → HCN*", "times": "4", "values": "as above"}, {"step": "HCN* → HCN(g)", "times": "4", "values": "as above"}, {"step": "CO* → CO(g)", "times": "2", "values": "as above"}, {"step": "2 H* → H2*, with no saddle by assumption", "times": "7", "values": "as above"}, {"step": "H2* → H2(g)", "times": "7", "values": "as above"}, {"step": "Ru* → Ru(s)", "values": "as above"}]}, "by_thermodynamics": {"about": "Each reactant's most favourable overall reaction by itself or with the film, whatever its rate, among the calculated solids and this network's gases, by rev-vdW-DF2's free energy at 300 °C.", "Ru(Me-amd)2(CO)2": {"reaction": "Ru(Me-amd)2(CO)2(g) → Ru(s) + 9/2 C(s) + CO2(g) + 2 N2(g) + 9/2 CH4(g)", "electronic energy, and free energy at 200, 300 and 400 °C with each gas at 1 bar, in eV": {"rev-vdW-DF2": [-3.36, -7.7, -8.5, -9.28], "r²SCAN+rVV10": [-3.4, -7.74, -8.54, -9.33], "optB88-vdW": [-3.38, -7.72, -8.52, -9.3], "RPBE": [-4.24, -8.58, -9.38, -10.17]}, "agreement": "The functionals agree on the sign at 300 °C, where they differ by up to 0.88 eV, or 10% of its mean size."}, "H2": "none"}, "decomposition_in_the_gas": {"method": "Single points in Gaussian bases in our DFT code, on PBE0-D3(BJ) structures, for the single steps that a search with the learned potential OrbMol-v2 found likeliest. Saddles have transition-state theory's rates, and bonds that break without one a ceiling, from rejoining at every collision. The rates are for 10 Pa of the vapour in 100 Pa of N2, and are forward ones alone, so less is lost where the products rejoin. Surfaces, chains and routes of several steps aren't counted, and can be far faster. Against 5 measured rates of silanes' and aluminium alkyls' eliminations at high pressure, the rates were off by a mean factor of 18.1 in ωB97M-V, 19.8 in PBE0-D3(BJ) and 86.0 in r²SCAN-D4. As free-energy barriers, in ωB97M-V, 8 differences between them of over 0.2 eV (0.68 on average) were 29% off, and 100% had the right sign. So ωB97M-V missed our pass mark (tenfold, with differences under 50% off and 85% right in sign). No transition metal's rate was checked, nor the slowing at low pressure. These rates aren't in the simulation.", "Ru(Me-amd)2(CO)2": {"fastest_at_400_°C": "Ru(Me-amd)2(CO)2 → Ru(Me-amd)2(CO) + CO", "log10 of a ceiling on the calculated channels' forward rate per second at 200, 300 and 400 °C": {"ωB97M-V": [0.5, 3.6, 5.7], "PBE0-D3(BJ)": [-1.7, 1.6, 4.0], "r²SCAN-D4": [-1.7, 2.1, 3.8], "ωB97M(2)": [-1.5, 2.0, 4.4], "CCSD(T)": [-0.5, 2.7, 5.0]}}, "H2": {"fastest_at_400_°C": "H2 → 2 H", "log10 of a ceiling on the calculated channels' forward rate per second at 200, 300 and 400 °C": {"ωB97M-V": [-39.8, -31.6, -25.8], "PBE0-D3(BJ)": [-38.0, -30.1, -24.5], "r²SCAN-D4": [-39.4, -31.3, -25.6], "ωB97M(2)": [-39.8, -31.6, -25.8], "CCSD(T)": [-40.2, -31.9, -26.1]}}}}, "simulated_growth": {"about": "Simulated every 25 °C. Growth is the metal's atoms a nm² in the last cycle, and counts from 0.15. It's unlimited, as in chemical vapour deposition, if it's over 30 or if a dose of the precursor by itself still deposits over a quarter as much after 200 to 1,900 s of it, on the shared steps, which lack any traps or routes that this cycle's add. That deposit may then still be changing, by tenfold or more. What one reactant deposits otherwise is named at about that share, and etching is a net loss of the metal. Such rates assume an endless supply of gas. Self-limited growth needn't be saturated, since the cycle may clear the residues that stop a reactant by itself. A window is where growth is self-limited, the metal's share of the deposit is within 9 at.% of the film's, the precursor doesn't go on depositing with its residues, and no foreign solid is named. One is named only if it's favoured at the end of every dose (in unlimited growth, of the precursor's), among the elements and the incomplete set of compounds, nearly all binary, that were calculated. The face also has to hold over one atom a nm² of each of its foreign elements, even if only in whole ligands, so a solid may be favoured within a window too. Of several, the one that gains most for each of its atoms is named, though another may be more stable. Wherever growth passed those tests as self-limited, up to five cycles were also run with the precursor's dose 100 times as long, and likewise with that of any co-reactant with Al or Zn. The precursor's part of a deposit is its metal, and that co-reactant's is all the rest. Unless that part was then under 4.5 atoms a nm², or under 7.5 times the usual growth, whole runs followed with the dose 10 and 100 times as long, and one that swings gives its mean. A rise from one length to the next is steep if each usual dose's length adds over 0.15 atoms a nm², and over a quarter of the usual growth. Growth doesn't count as self-limited where that part passes 45 atoms a nm² (80 for the precursor on a metal, with a co-reactant of Si or B, or with one of Al or Zn where the precursor alone deposits under 0.15) with or after a steep rise, even if it then levels off. Where the hundredfold dose gave under 45, but over 13.5 and over 22.5 times the usual growth, a dose 1,000 times as long was run too, which counts only if its own rise is steep. All those runs start from the clean face, which a longer dose can poison sooner, so a rise can be missed. The amounts are given up to 400 °C, and not for the further runs. All four functionals put every checked deposition from a halide, a carbonyl or RuO4 too far uphill, by about half of its enthalpy's mean size, so a lack of growth, or etching, may be false even where they agree.", "doubt": "As the precursor lands, a ligand already lets go of much of its hold on the metal, so its binding includes that, and its first barriers aren't those of the whole molecule. Whether a search finds such a form is partly chance, and can make similar precursors' binding differ by over 2 eV. The precursor's carbon has no sink in the model's main runs, so any that stays shuts the face, and limits the growth by assumption. A lack of deposition by the precursor alone, or a window's upper end, is therefore no sign that it's stable. In the other limit, if its carbon can also become graphite with no barrier, which may be too easy, the precursor alone first goes on depositing at 175 °C in rev-vdW-DF2. Only bare C atoms and chains become graphite, so any other fragments can jam the face, and delay that by over 100 K.", "rev-vdW-DF2": {"outcomes": {"50 °C": "no growth of Ru", "75 to 150 °C": "no growth of Ru, with solid C favoured", "175 to 650 °C": "self-limited growth, with solid C favoured"}, "°C": [100, 150, 200, 250, 300, 350, 400], "Ru in a cycle": [0, 0.058, 0.46, 0.92, 1.3, 1.7, 2.0], "Ru from the precursor alone, with no sink for its carbon": [0, 0.017, 0, 0, 0, 0, 0], "Ru from the precursor alone, if its residues can form solids, and its carbon graphite, with no barrier": [0, 0.079, 0.54, 6.2, 36, 13, 52], "C left in broken ligands by its first dose": [12, 14, 12, 13, 13, 12, 12], "at_150_°C_where_the_cycles_give_no_growth": {"left_on_each_nm2": {"CH*": 11, "H*": 0.53, "CNC(CH2)NC*": 0.43, "CHC*": 0.19}, "most_limiting_step": "CH2CH* + H* → C2H4*, in the dose and purge of H2. Its barrier on the bare face is 0.59 eV. Made ten times faster both ways, it raises the growth a few cycles later from 0.058 to 0.11, the most of 24 tried that pile up no residue. Over the last 20 of 200 more cycles the mean growth is 0.11 with that haste, and 0.058 without."}}, "r²SCAN+rVV10": {"outcomes": {"50 to 75 °C": "no growth of Ru", "100 to 200 °C": "no growth of Ru, with solid C favoured", "225 to 275 °C": "self-limited growth, with solid C favoured", "300 to 650 °C": "self-limited growth"}, "°C": [100, 150, 200, 250, 300, 350, 400], "Ru in a cycle": [0, 0.015, 0.036, 1.2, 2.4, 2.6, 2.7], "Ru from the precursor alone, with no sink for its carbon": [0, 0, 0.011, 0, 0, 0, 0], "Ru from the precursor alone, if its residues can form solids, and its carbon graphite, with no barrier": [0, 0, 0.25, 0.6, 3.6, 13, 56], "still_changing_in_the_last_cycle": "175 to 200 °C", "earlier_cycles_that_did_grow_where_the_last_doesn't,_if_ten_or_more": {"200 °C": 12}, "C left in broken ligands by its first dose": [12, 12, 15, 12, 13, 13, 12], "at_200_°C_where_the_cycles_give_no_growth": {"left_on_each_nm2": {"N*": 6.0, "H*": 1.8, "NH*": 1.6, "CH*": 0.53}, "most_limiting_step": "None was found within a few cycles, but making HCN* → HCN(g) ten times faster both ways helps later. Over the last 20 of 200 more cycles the mean growth is 0.076 with that haste, and 0.03 without. No other step was followed so long."}}, "optB88-vdW": {"outcomes": {"50 °C": "no growth of Ru", "75 to 150 °C": "no growth of Ru, with solid C favoured", "175 to 650 °C": "self-limited growth, with solid C favoured"}, "°C": [100, 150, 200, 250, 300, 350, 400], "Ru in a cycle": [0, 0.018, 0.51, 1.1, 1.8, 2.1, 2.2], "Ru from the precursor alone, with no sink for its carbon": [0, 0.0065, 0, 0, 0, 0, 0], "Ru from the precursor alone, if its residues can form solids, and its carbon graphite, with no barrier": [0, 0.017, 0.71, 3.5, 60, 620, 3600], "C left in broken ligands by its first dose": [12, 15, 9.5, 13, 12, 12, 12], "at_150_°C_where_the_cycles_give_no_growth": {"left_on_each_nm2": {"CNC(CH3)NC*": 2.9, "CH*": 0.72, "CNC(CH2)NC*": 0.6, "H*": 0.066}, "most_limiting_step": "CNC(CH2)NC* → CH2CNC* + CN*, in the dose and purge of H2. Its barrier on the bare face is 1.07 eV. Made ten times faster both ways, it raises the growth a few cycles later from 0.018 to 0.13, the most of 23 tried that pile up no residue. Over the last 20 of 200 more cycles the mean growth is 0.13 with that haste, and 0.018 without."}}, "RPBE": {"outcomes": {"50 to 150 °C": "no growth of Ru", "175 to 200 °C": "no growth of Ru, with solid C favoured", "225 to 650 °C": "no growth of Ru"}, "°C": [100, 150, 200, 250, 300, 350, 400], "Ru in a cycle": [0, 0, 0, 0, 0, 0, 0], "Ru from the precursor alone, with no sink for its carbon": [0, 0, 0, 0, 0, 0, 0], "Ru from the precursor alone, if its residues can form solids, and its carbon graphite, with no barrier": [0, 0, 0, 0, 0, 0, 0], "C left in broken ligands by its first dose": [3.2, 3.2, 2.6, 2.3, 1.2, 0.72, 0.45], "at_400_°C_where_the_cycles_give_no_growth": {"left_on_each_nm2": {"C*": 1.0}, "most_limiting_step": "CH3* + H* → CH4*, in the dose and purge of H2. Its barrier on the bare face is 0.96 eV. Made ten times faster both ways, it raises the growth a few cycles later from 0.0022 to 0.0054, the most of 31 tried that pile up no residue. Over the last 20 of 200 more cycles the mean growth is 0.0069 with that haste, and 0.0021 without."}}, "rev-vdW-DF2, if every adsorbate crowds every other": {"50 °C": "no growth of Ru", "75 to 175 °C": "no growth of Ru, with solid C favoured", "200 to 650 °C": "self-limited growth, with solid C favoured"}}, "one_simulated_cycle": {"about": "Cycle 3 of rev-vdW-DF2's simulation at 300 °C, on each nm². Only the largest amounts are given.", "doses": [{"dose": "Ru(Me-amd)2(CO)2", "gases_given_off_less_taken_up": {"H2(g)": 7.3, "HCN(g)": 5.1, "CO(g)": 2.5, "Ru(Me-amd)2(CO)2(g)": -1.3, "C2H2(g)": 0.013}, "left_after_its_purge": {"CH*": 2.9, "CHC*": 2.7, "C2*": 2.3}}, {"dose": "H2", "gases_given_off_less_taken_up": {"H2(g)": -5.5, "CH4(g)": 2.1, "C2H4(g)": 1.5}, "left_after_its_purge": {"C2*": 1.5, "CHC*": 1.4, "C*": 1.1, "CH*": 0.96}}]}, "simulated_window_up_to_400_°C": {"rev-vdW-DF2": "none", "r²SCAN+rVV10": "300 to 400 °C", "optB88-vdW": "none", "RPBE": "none", "agreement": "The functionals disagree on whether there is one.", "rev-vdW-DF2, if every adsorbate crowds every other": "none", "what the precursor's own deposition leaves of each window if its carbon can also become graphite with no barrier": {"r²SCAN+rVV10": "none"}, "self-limited growth, without the window's other conditions": {"rev-vdW-DF2": "175 to 400 °C", "r²SCAN+rVV10": "225 to 400 °C", "optB88-vdW": "175 to 400 °C", "RPBE": "none"}}}